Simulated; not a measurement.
{"formula": "YbRu4B4", "space_group": "I4_1/acd", "property": "orbital make-up of the electronic states", "method": {"name": "r²SCAN, with Löwdin's projections of the states", "program": "our DFT code", "known_error": "In our tests on 61 crystals, our DFT code and VASP agreed within 0.05 eV on a centre and 1 point on a share nine times in ten, but another choice of orbitals often changes a share by 10 to 60% of itself, and typically moves a centre by 0.1 eV, or by 0.3 for an early metal's d and 0.7 for a metal's p."}, "notes": ["Our DFT code projects the states on free atoms' orbitals, made orthogonal by Löwdin's method, and our own script averages over energy, so counts and shares are approximate.", "A shell's centre is the mean energy of the middle 80% of its filled states, over all its element's atoms, and its marks are the means around their 10% and 90% points. Its count includes its share of the bonds, so a formally empty shell has one too.", "Energies are from the Fermi level, and states are counted down to −12 eV, or −17 for Yb 5d and B 2p. A shell may have gaps between its marks, so its centre is a mean and needn't be a level. Weight in a distant band can pull a mark far out, and the centre too.", "Densities of states are of both spins, and are converged to about 5%, except beside narrow peaks and in dips. Those at the Fermi level are averaged over about 0.1 eV, so beside a steep edge they take in its tail.", "The rest of the states lies in shells that aren't named, such as most elements' outer s, or in no orbital, as between the atoms. Most metals' empty p shells aren't projected on, so their neighbours' counts and shares take in part of that weight.", "The d shell of Yb is wide enough to take in part of the neighbours' states, so its weight in the filled states and at the Fermi level can be too high.", "These states are calculated without spin–orbit coupling, which would split Yb 4f.", "The remaining notes are on the crystal's structure and ground state.", "r²SCAN binds trivalent Yb too weakly, by about 0.6 eV for each Yb atom beyond its usual error, and divalent YbCl₂ by 0.4, in our tests against measurement. It also puts Yb's filled 4f levels too high, which narrows the gap of a compound of divalent Yb or closes it.", "r²SCAN can give a metal moments that are too large, or that the real one lacks, and can choose the wrong order."], "caution": "The crystal's structure or ground state is in some doubt; see the notes after the results.", "structure": {"origin_choice": 2, "cell": {"a": 7.424, "c": 14.982}, "sites": [["Yb", "8b", 0, 0.25, 0.125], ["Ru", "32g", 0.1149, 0.1001, 0.4369], ["B", "32g", 0.139, 0.0825, 0.2939]], "relaxed_in": "r²SCAN", "starting_structure": "a calculated one from the Materials Project"}, "values": {"filled_shells": {"Yb 5d": {"electrons_per_atom": 1.9, "centre_eV": -3.94, "lower_mark_eV": -9.6, "upper_mark_eV": -0.4}, "Yb 4f": {"electrons_per_atom": 13.4, "centre_eV": -1.09, "lower_mark_eV": -1.7, "upper_mark_eV": -0.5}, "Ru 4d": {"electrons_per_atom": 7.2, "centre_eV": -2.89, "lower_mark_eV": -6.1, "upper_mark_eV": -0.5}, "B 2p": {"electrons_per_atom": 2.4, "centre_eV": -4.31, "lower_mark_eV": -7.4, "upper_mark_eV": -1.5}}, "states_at_the_fermi_level_per_eV_per_atom": 0.86, "mean_states_per_eV_per_atom_in_ranges_from_the_fermi_level": {"−1.5 to 0 eV": 1.62, "−0.3 to 0 eV": 1.04, "0 to 0.3 eV": 0.72, "0 to 1.5 eV": 0.33}, "shares_at_the_fermi_level_percent": {"Ru 4d": 59, "Yb 4f": 22, "B 2p": 9, "Yb 5d": 6, "the rest": 4}, "states_at_the_fermi_level_per_eV_per_atom_of_its_element": {"Yb 5d": 0.44, "Yb 4f": 1.69, "Ru 4d": 1.14, "B 2p": 0.18}}, "ground_state": {"method": "r²SCAN", "program": "our DFT code", "energy_above_hull_meV_per_atom": 11, "magnetic_order": "antiferromagnetic", "kind_of_order_is_decided_in_this_method": false}, "notes_on_the_results": {"notes": ["Within 1.5 eV of the Fermi level the density of states, per eV and atom and averaged over about 0.1 eV, is highest (3.78) at −1.20 eV. It stays above half of that from −1.38 to −1.02 eV. Within 1.5 eV of the Fermi level it is lowest (0.018) at +0.50 eV.", "The remaining notes are on the crystal's structure and ground state.", "The magnetic order is undecided, since the lowest states are too close to rank with confidence."]}, "run_times": {"this_property": ["Our DFT code, r²SCAN single point with density of states (36 atoms, 6×6×6 k-mesh, 10×10×10 k-mesh for the density of states, spin-polarised): 14 min on 32 vCPUs (Intel Xeon)."]}}